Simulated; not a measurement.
{"material": "amorphous Sb₄₀Se₃₆S₂₄", "family": "infrared chalcogenide glasses", "design": {"base": "Se", "second": "S", "second_percent": 24, "third": "Sb", "third_percent": 40, "fourth": null, "fourth_percent": 0}, "nominal_atomic_percent": {"S": 24.0, "Sb": 40.0, "Se": 36.0}, "method": "One cell of this glass, which learned potentials quenched from the melt and DFT then relaxed. One cell's values scatter about the glass's. The melts were cooled under a load, which was chosen to bring six trial glasses near their measured densities. So fast a quench leaves more disorder than a real glass has, and the composition may really crystallise or unmix. VASP then calculated the cells in r²SCAN+rVV10 at one k-point, without spin. A cell counts as relaxed if no force is over 0.15 eV/Å. A learned potential proposes how the ions follow a strain or a field, and directions in which it slides are pinned. That can leave one cell's modulus a fifth too high. The moduli are Voigt's averages, an upper bound. Neighbours are counted within 0.4 Å of the sum of their covalent radii but not across four-membered rings, and their means are over the atoms. The mean bond length averages each kind of bond's median. The formation energy is from the elements' crystals and molecules, whose runs had their own cutoff and k-meshes, with no correction. The electrons' responses are plain r²SCAN's. The spectrum is of independent electrons on a finer mesh, with the empty bands raised by HSE06's shift. Tauc's line is fitted where α is 100,000 to 400,000 per cm. The index is at 1550 nm, from that spectrum alone. The index leaves out the defects' absorption, below the Tauc gap or under 0.25 eV in r²SCAN. A nearly gapless cell's index can be a fifth from the others'.", "check_against_measurements": {"summary": "Against measurements on chalcogenide films and glasses, this method's mean error, and its root-mean-square error in a change, were: density 3% low and 4% (32 cases, and 1 with no value); Young's modulus 14% low and 20% (32 cases); index 7% high and 11% (18 cases); dielectric constant κ 4% high and 24% (8 cases, and 2 with no value); Tauc gap 22% low and 29% (27 cases). Over amorphous materials of all sorts, they were 1% high and 2% for 50 bond lengths, and 1% high and 13% for 53 coordination numbers. Between like materials the Tauc gap did no better than predicting no change. There were too few cases to judge dielectric constant κ. No formation energy or thermal conductivity was compared.", "properties": {"density": {"bar": "met", "least_change_taken_as_resolved": "10%"}, "Young's modulus": {"bar": "missed, with an error in a change of 20%, against a bar of 13% and 44% for predicting no change", "least_change_taken_as_resolved": "22%"}, "refractive index": {"bar": "missed, with an error in a change of 11%, against a bar of 3.5% and 22% for predicting no change", "least_change_taken_as_resolved": "13%"}, "mean bond length": {"bar": "missed, with an error in a change of 2.7% among films, against a bar of 2% and 22% for predicting no change", "least_change_taken_as_resolved": "4%"}, "mean coordination number": {"bar": "missed, with an error in a change of 13% (15% among films), against a bar of 10% and 69% for predicting no change", "least_change_taken_as_resolved": "17%"}}, "failed": {"Tauc gap, between like materials": "an error in a change of 29%, against a bar of 9% and 24% for predicting no change"}}, "atoms_in_the_cell": {"S": 24, "Sb": 40, "Se": 36}, "density_g_per_cm3": 4.7, "youngs_modulus_gpa": 19.65, "mean_coordination": 2.56, "mean_bond_length_angstrom": 2.583, "formation_energy_ev_per_atom": -0.211, "static_dielectric_constant": 26.618, "refractive_index": 3.001, "tauc_gap_ev": 1.596, "bulk_modulus_gpa": 15.726, "shear_modulus_gpa": 7.606, "electronic_dielectric_constant": 8.586, "hse06_gap_between_levels_at_gamma_ev": 1.881, "failures": [], "structure_from_the_learned_potential": {"cubic_cell_side_angstrom": 14.336, "positions_angstrom": {"S": [[11.465, 1.085, 6.013], [4.361, 12.012, 8.209], [3.975, 4.517, 5.908], [2.441, 4.341, 2.905], [12.764, 4.023, 5.051], [6.497, 8.375, 12.711], [14.139, 8.339, 9.915], [1.659, 0.539, 9.291], [13.637, 6.37, 13.166], [13.335, 3.966, 1.741], [3.638, 14.11, 12.162], [3.298, 8.956, 9.732], [6.641, 5.179, 14.134], [1.073, 1.425, 0.065], [2.426, 10.26, 5.492], [11.068, 6.89, 3.849], [4.741, 0.666, 6.271], [10.801, 8.418, 11.657], [10.019, 1.613, 9.309], [13.251, 1.992, 11.548], [5.051, 5.958, 8.736], [11.885, 11.28, 9.593], [10.535, 5.787, 0.448], [5.919, 10.432, 1.445]], "Sb": [[9.297, 13.148, 9.714], [6.06, 7.408, 0.621], [13.557, 0.422, 9.656], [0.173, 14.264, 3.208], [2.942, 11.453, 10.076], [2.743, 6.133, 4.516], [12.184, 4.419, 13.739], [7.973, 10.036, 2.761], [9.485, 1.341, 4.631], [7.933, 4.262, 1.67], [12.002, 11.468, 11.975], [6.129, 5.269, 4.982], [10.234, 9.248, 9.363], [7.137, 10.596, 13.601], [1.131, 8.961, 7.689], [13.098, 6.57, 5.444], [10.378, 12.179, 4.853], [11.199, 3.392, 6.949], [7.053, 11.049, 7.079], [2.498, 1.955, 12.365], [0.092, 10.454, 4.331], [2.472, 12.525, 6.528], [9.186, 6.534, 11.785], [7.144, 2.056, 9.183], [2.442, 9.453, 0.856], [13.372, 0.446, 13.486], [11.197, 4.629, 3.054], [1.823, 2.711, 8.01], [3.375, 13.233, 0.125], [13.72, 5.804, 9.21], [12.851, 8.003, 0.487], [10.042, 2.5, 11.561], [4.682, 4.945, 10.921], [11.828, 12.215, 1.347], [3.394, 1.545, 4.414], [6.204, 8.028, 9.43], [1.78, 7.856, 11.417], [6.263, 13.94, 4.563], [6.14, 1.338, 13.361], [1.137, 5.216, 1.067]], "Se": [[5.834, 13.75, 0.773], [0.793, 11.558, 8.533], [1.143, 1.81, 5.663], [13.911, 12.791, 5.324], [4.958, 7.236, 3.669], [9.22, 9.569, 0.479], [11.095, 4.862, 10.986], [10.167, 13.327, 12.198], [14.273, 12.938, 11.815], [3.46, 7.183, 14.317], [3.69, 10.842, 13.348], [8.702, 12.532, 2.823], [11.669, 6.455, 7.643], [11.617, 10.408, 3.252], [8.952, 3.711, 5.536], [1.078, 5.961, 7.286], [0.251, 9.668, 13.727], [6.025, 3.38, 3.21], [6.119, 8.627, 6.934], [6.904, 14.045, 10.271], [4.176, 2.949, 14.081], [13.153, 9.439, 6.396], [2.034, 5.247, 10.947], [8.172, 14.124, 6.348], [13.601, 2.94, 8.443], [9.349, 10.138, 6.077], [11.746, 0.112, 2.55], [0.154, 12.336, 1.443], [8.288, 1.999, 0.549], [4.499, 2.558, 9.93], [8.539, 6.794, 9.249], [8.171, 10.661, 10.16], [7.608, 3.491, 11.316], [2.872, 13.463, 3.509], [0.318, 7.356, 2.332], [5.672, 11.435, 4.862]]}}, "structure_relaxed_by_dft": {"cubic_cell_side_angstrom": 14.418, "positions_angstrom": {"S": [[11.588, 1.108, 5.811], [4.355, 12.091, 8.429], [3.983, 4.449, 5.874], [2.527, 4.372, 2.728], [12.932, 4.067, 4.951], [6.573, 8.698, 12.918], [14.128, 8.336, 9.87], [1.68, 0.533, 9.412], [13.748, 6.39, 13.134], [13.438, 4.029, 1.628], [3.816, 14.235, 12.245], [3.238, 9.021, 10.034], [6.756, 5.34, 14.137], [1.097, 1.457, 14.402], [2.476, 10.253, 5.564], [11.181, 6.905, 3.769], [4.805, 0.707, 6.23], [10.744, 8.577, 11.814], [10.044, 1.713, 9.288], [13.364, 2.127, 11.537], [5.066, 6.029, 8.707], [11.928, 11.37, 9.662], [10.657, 5.851, 0.362], [5.777, 10.51, 1.63]], "Sb": [[9.385, 13.293, 9.734], [6.093, 7.523, 0.641], [13.643, 0.531, 9.667], [0.175, 14.253, 3.283], [2.86, 11.531, 10.252], [2.659, 6.029, 4.5], [12.286, 4.441, 13.765], [7.465, 9.985, 3.397], [9.512, 1.389, 4.574], [8.01, 4.406, 1.614], [12.058, 11.633, 12.04], [6.106, 5.325, 4.954], [10.335, 9.337, 9.454], [7.537, 10.524, 14.269], [1.203, 8.952, 7.79], [13.213, 6.631, 5.397], [10.447, 12.14, 4.85], [11.343, 3.398, 6.84], [7.12, 11.191, 7.276], [2.625, 1.986, 12.407], [0.145, 10.438, 4.396], [2.513, 12.503, 6.636], [9.213, 6.607, 11.823], [7.243, 2.142, 9.208], [2.41, 9.509, 0.777], [13.431, 0.602, 13.502], [11.332, 4.636, 3.001], [1.953, 2.632, 8.038], [3.437, 13.368, 0.132], [13.749, 5.818, 9.177], [12.932, 8.045, 0.346], [10.125, 2.617, 11.545], [4.659, 5.051, 10.902], [11.999, 12.068, 1.381], [3.443, 1.514, 4.338], [6.221, 8.056, 9.522], [1.617, 7.818, 11.558], [6.376, 14.048, 4.601], [6.226, 1.346, 13.475], [1.244, 5.333, 0.897]], "Se": [[5.893, 13.879, 0.848], [0.783, 11.556, 8.575], [1.235, 1.814, 5.661], [14.034, 12.776, 5.404], [4.835, 7.323, 3.798], [8.835, 8.769, 1.297], [11.148, 4.994, 10.983], [10.195, 13.477, 12.237], [14.311, 13.131, 11.88], [3.347, 7.27, 14.2], [3.74, 10.98, 13.477], [8.661, 12.269, 2.913], [11.714, 6.432, 7.55], [11.767, 10.332, 3.366], [9.062, 3.774, 5.527], [1.034, 5.97, 7.253], [0.245, 9.787, 13.678], [6.057, 3.506, 3.109], [6.07, 8.826, 7.077], [6.982, 14.186, 10.26], [4.254, 2.969, 14.181], [13.297, 9.422, 6.467], [2.008, 5.216, 10.912], [8.312, 14.219, 6.345], [13.782, 2.932, 8.338], [9.333, 10.15, 6.178], [11.699, 14.249, 2.613], [0.194, 12.333, 1.49], [8.411, 2.142, 0.498], [4.588, 2.607, 10.031], [8.581, 6.887, 9.274], [8.24, 10.789, 10.122], [7.658, 3.511, 11.394], [2.815, 13.481, 3.531], [0.295, 7.387, 2.225], [5.585, 11.619, 5.046]]}}, "run_times": ["melt and quench on a learned NEP in LAMMPS, and an anneal on PET-MAD-S 1.6, 6 runs (100 atoms): 1,071 to 1,383 s each on 4 vCPUs (AMD EPYC).", "r²SCAN+rVV10 relaxation in VASP, 6 runs (100 atoms): 610 to 1,688 s each on 16 vCPUs (AMD EPYC, Intel Xeon).", "r²SCAN response to a field in VASP, 4 runs (100 atoms): 2,133 to 2,936 s each on 16 vCPUs (AMD EPYC).", "r²SCAN+rVV10 force constants in VASP, 4 runs (100 atoms): 634 to 862 s each on 16 vCPUs (AMD EPYC).", "r²SCAN+rVV10 elastic constants in VASP, 6 runs (100 atoms): 749 to 1,389 s each on 16 vCPUs (AMD EPYC, Intel Xeon).", "HSE06 levels in VASP, 4 runs (100 atoms): 150 to 272 s each on 16 vCPUs (AMD EPYC, Intel Xeon).", "r²SCAN optical spectrum in VASP, 4 runs (100 atoms): 561 to 920 s each on 16 vCPUs (AMD EPYC)."]}